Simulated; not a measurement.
{"formula": "Cs2CuAsO4", "space_group": "P2_1/m", "property": "relaxed structure and formation energy", "method": {"name": "r²SCAN", "program": "dft", "known_error": "On oxides and halides in our tests, it missed measured formation enthalpies by 0.07 eV per atom and volumes by 1% on average. Its competing phases and elements may have used any of our builds. Put on one zero, their energies agreed within 0.13 meV per atom in nine of ten, but about one magnetic run in fifty ended in another state."}, "notes": ["A learned potential took the relaxation's first steps, and DFT finished it. No distortion of lower symmetry was looked for, except any that an order of spins or orbitals brings, so the crystal may be unstable against one.", "The hull is built from a list of measured and predicted phases of these elements, in the same method. Most of those were relaxed by a learned potential and then loosely by DFT, which in a few left the potential's cell as it was.", "In our tests the cohesive energies of 22 transition metals missed by 0.4 eV per atom on average, and a compound carries its elements' errors in proportion.", "A label such as Cs1 counts that element's sites, in the structure's order.", "The formation energy is relative to bcc Cs, fcc Cu, black As (not its usual form) and O₂ molecules.", "Our list of phases has no other structure of this formula, so none was compared.", "r²SCAN binds monovalent Cu in oxides too weakly against divalent Cu and the metal, by about 0.1 eV for each Cu atom in our test against measurement. So it makes Cu₂O unstable against CuO and Cu, though the real one is stable.", "r²SCAN puts Cu's and Ag's filled d levels too high, so such a compound's gap is typically 0.8 to 1.5 eV too narrow, and can close."], "structure": {"cell": {"a": 6.471, "b": 6.252, "c": 8.51, "beta": 100.05}, "sites": [["Cs", "2e", 0.199, 0.25, 0.5217], ["Cs", "2e", 0.5579, 0.25, 0.1725], ["Cu", "2a", 0, 0, 0], ["As", "2e", 0.7545, 0.25, 0.7304], ["O", "2e", 0.5407, 0.25, 0.8165], ["O", "2e", 0.7015, 0.25, 0.5304], ["O", "4f", 0.0943, 0.5256, 0.2133]], "relaxed_in": "r²SCAN", "before_relaxation": {"source": "a guess, made by putting other elements into another crystal's structure, and relaxing or resizing it with learned potentials", "space_group": "P2_1/m", "cell": {"a": 6.39, "b": 6.269, "c": 8.595, "beta": 101.43}, "sites": [["Cs", "2e", 0.1975, 0.25, 0.5186], ["Cs", "2e", 0.5582, 0.25, 0.1701], ["Cu", "2a", 0, 0, 0], ["As", "2e", 0.7592, 0.25, 0.7294], ["O", "2e", 0.5454, 0.25, 0.8153], ["O", "2e", 0.7008, 0.25, 0.5302], ["O", "4f", 0.0864, 0.5255, 0.2139]]}}, "values": {"formation_energy_eV_per_atom": -1.575, "energy_above_hull_meV_per_atom": 0, "cohesive_energy_eV_per_atom": 4.01, "band_gap_eV": 2.61, "gap_is_direct": true, "least_direct_gap_eV": 2.61, "density_g_per_cm3": 4.59, "volume_Å3_per_atom": 21.19, "magnetic_order": "none", "dimensions_of_bonding": 3, "is_polar": false, "nearest_neighbours_Å": {"As–O": 1.68, "Cu–O": 1.82, "Cs–O": 3.01}, "neighbours": {"Cs1": "9 O at 3.04 to 3.49 Å", "Cs2": "8 O at 3.01 to 3.84 Å and 2 Cu at 3.77 Å [distorted CsO₈ hexagonal bipyramid; 4 more O at 4.52 Å]", "Cu": "2 O at 1.82 Å (180° apart)", "As": "4 O (2 at 1.68 and 2 at 1.73 Å) [AsO₄ tetrahedron, angles 107 to 114°]", "O1": "1 As at 1.68 Å and 4 Cs (1 at 3.01, 1 at 3.04 and 2 at 3.20 Å)", "O2": "1 As at 1.68 Å and 5 Cs (1 at 3.03, 1 at 3.23 and 3 at 3.24 Å)", "O3": "1 As at 1.73 Å, 1 Cu at 1.82 Å (As–O–Cu 115°) and 4 Cs at 3.11 to 3.84 Å"}, "shortest_distances_of_other_pairs_Å": {"Cu–Cu": 3.13, "Cs–As": 3.63}, "lowest_mixture_of_other_formulas": [{"formula": "Cs4As2O7", "space_group": "C2", "share_of_atoms": 0.812, "formation_energy_eV_per_atom": -1.807, "structure_is_by_analogy": true}, {"formula": "CuO", "space_group": "C2/c", "share_of_atoms": 0.125, "formation_energy_eV_per_atom": -0.771, "structure_is_from": "the Materials Project"}, {"formula": "Cu", "share_of_atoms": 0.062}], "energy_above_that_mixture_meV_per_atom": -10}, "notes_on_the_results": {"notes": ["The relaxed crystal is itself among the listed phases, one built by analogy with a form of Tl₂CuAsO₄.", "No moments survive from a start with parallel spins.", "The band gap is direct, at Γ."]}, "run_times": {"relaxation_and_ground_state": ["The learned potential PET-MAD, first guess at the structure, which DFT may not use (16 atoms): 9 s on 4 vCPUs (AMD EPYC).", "r²SCAN single point (16 atoms, 36 k-points, spin-polarised): 15 s on 4 vCPUs (AMD EPYC).", "r²SCAN single point (16 atoms, 120 k-points): 12 s on 16 vCPUs (Intel Xeon).", "r²SCAN relaxation (16 atoms, 36 k-points, 7 steps): 13 s on 16 vCPUs (Intel Xeon).", "r²SCAN single point with band energies (16 atoms, 30 k-points, bands at 75 k-points): 22 s on 16 vCPUs (Intel Xeon).", "r²SCAN single point with band energies (16 atoms, 30 k-points, bands at 5 k-points): 8 s on 4 vCPUs (AMD EPYC).", "Together these used 15 vCPU-minutes."]}}